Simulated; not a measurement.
{"formula": "KZn4P3", "space_group": "R-3m", "property": "point defect", "of": {"defect": "O on P's site", "site": ["P", "6c", 0, 0, 0.265]}, "method": {"name": "r²SCAN supercell at one k-point, searched from several starting structures in PBEsol, corrected for its size, and set against HSE06's band edges", "program": "VASP 6.6.1, with our DFT code for the band edges and the permittivity, and pydefect 0.10.1 for the correction"}, "notes": ["Charges from +1 to −1 were calculated, in a supercell of 56 atoms whose images lie 10.6 Å apart. There, at one mean-value k-point, away from Γ, VASP relaxed twelve defect structures with PBEsol, and then, with r²SCAN, the best at each charge that the defect held. A relaxation stops, often at its first step in the second functional, once it is predicted to gain under 4 meV more in the first or 8 meV in the second, and that gain is counted. One that runs out of steps may have up to 50 meV left. The size correction (after Kumagai and Oba) uses a static permittivity of 18 to 29 by axis. Of two sites it is on the one that is lowest at a charge of +1, by 0.34 eV in PBEsol. Its other charges were started only there, and on another site its levels may differ.", "O₂ is taken as no richer than at 1000 K and 1 bar, and all else is at 0 K.", "Only the nearest neighbours are listed, so longer bonds may be left out."], "caution": "The crystal's structure or ground state is in some doubt; see the notes after the results.", "structure": {"cell": {"a": 4.015, "c": 34.23}, "sites": [["K", "3a", 0, 0, 0], ["Zn", "6c", 0, 0, 0.1964], ["Zn", "6c", 0, 0, 0.4134], ["P", "3b", 0, 0, 0.5], ["P", "6c", 0, 0, 0.265]], "relaxed_in": "r²SCAN", "starting_structure": "a measured one from the Crystallography Open Database"}, "values": {"host_band_gap_eV": 1.2, "stable_charges": [1, -1], "transition_levels": [{"charges": "+1/-1", "above_valence_band_eV": 1.02, "below_conduction_band_eV": 0.18}], "formation_energy_with_fermi_level_at_valence_band_top_eV": {"+1": 1.15, "-1": 3.18}, "formation_energy_with_fermi_level_in_mid_gap_eV": 1.75, "growth_for_these_energies": {"favours_the_defect": "most", "chemical_potentials_from_elements_at_0_K_eV": {"O": -3.7, "P": -0.66}, "in_equilibrium_with": ["solid Zn₃P₂ from the Materials Project", "solid KZn₁₃ from the Materials Project", "solid K₃PO₄ from the Materials Project"]}}, "ground_state": {"method": "r²SCAN", "program": "our DFT code", "energy_above_hull_meV_per_atom": 0, "magnetic_order": "none"}, "notes_on_the_results": {"notes": ["Aligned by the mean electrostatic potential, HSE06's valence-band top lies 0.28 eV below r²SCAN's, and its conduction-band bottom 0.18 eV above r²SCAN's, whose gap is 0.73 eV with the supercell's settings. Unless it is said below, a deep level stays put while those edges move, so its depth changes by that edge's shift.", "The level (+1/−1) takes more than one electron at once (negative U), and there the charge 0 lies 0.17 eV higher by a hydrogen-like estimate.", "At a charge of +1, it has 4 Zn at 2.01 to 2.17 Å, where P had 4 Zn at 2.35 Å and 3 K at 3.29 Å (of which 3 K are now 3.59 to 3.65 Å away), and lies 0.4 Å off the site. At a charge of −1, it has 3 Zn at 2.09 to 2.13 Å and 3 K at 2.76 to 2.87 Å, where P had 4 Zn at 2.35 Å and 3 K at 3.29 Å (of which 1 Zn is now 3.00 Å away), and lies 0.7 Å off the site.", "The remaining notes are on the crystal's structure and ground state.", "Learned potentials relaxed some other structures of this formula and put them higher, and DFT didn't calculate them, so one may still be lower.", "At its size, the gap in r²SCAN is typically 20 to 40% too narrow, by our tests, and can be under half the real one."], "on_the_method": {"known_error": "Twenty donors' levels were 0.15 eV from measured ones on average, but the seven deeper than 0.1 eV were 0.4 off and the worst 1.4; formation energies were 0.5 eV off for Schottky and Frenkel pairs, nearly all in halides, and a like calculation of neutral oxygen vacancies was 0.8 eV off."}}, "run_times": {"this_property": ["Our DFT code, r²SCAN single point (8 atoms, 100 k-points): 7 s on 4 vCPUs (Intel Xeon).", "Our DFT code, HSE06 single point with band energies (8 atoms, 98 k-points, bands at 1 k-point): 18 s on 16 vCPUs (AMD EPYC).", "Our DFT code, r²SCAN single point with band energies (8 atoms, 98 k-points, bands at 4 k-points): 7 s on 4 vCPUs (Intel Xeon).", "Our DFT code, r²SCAN DFPT Γ-point phonons, permittivity and Born charges with their ground state (8 atoms, 169 k-points, 512-point k-mesh for the density and further k-points of its own for the field's response): 2.1 min on 16 vCPUs (Intel Xeon).", "pydefect, finite-size charge corrections, 11 runs: 2 to 3 s each on 4 vCPUs (AMD EPYC), summing to 28 s.", "Its runs, timed or not, include those on the perfect crystal, and any on an element, but not those behind its hull of competing phases."]}}